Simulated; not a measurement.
{"formula": "Sc2O2S", "space_group": "P6_3/mmc", "property": "point defect", "of": {"defect": "O on S's site"}, "method": {"name": "DD-RSH-CAM supercell at one k-point, with the atoms held where r²SCAN left them after a search in PBEsol, and corrected for its size", "program": "VASP 6.6.1, with our DFT code for the band gap and the permittivities, and pydefect 0.10.1 for the correction", "known_error": "This sort of defect wasn't checked systematically, but donors' levels deeper than 0.1 eV were 0.4 eV from measured ones on average, and anion vacancies' 0.2 eV."}, "notes": ["Charges from +2 to −2 were calculated, in a supercell of 90 atoms whose images lie 10.6 Å apart. There, at one mean-value k-point, away from Γ, VASP relaxed 18 defect structures with PBEsol, and then, with r²SCAN, the best at each charge that the defect held. A relaxation stops, often at its first step in the second functional, once it is predicted to gain under 4 meV more in the first or 8 meV in the second, and that gain is counted. One that runs out of steps may have up to 50 meV left. The size correction (after Kumagai and Oba) uses a static permittivity of 15.2 to 19.6 by axis.", "An electron that might trap itself beside it wasn't sought. Only the nearest neighbours are listed, so longer bonds may be left out.", "In our tests on nine oxides of Zn, Cd or main-group metals, DD-RSH-CAM's gap was always wider than the measured one, by 0.7 eV on average. So this gap may be too wide, and levels may lie nearer one edge or both than is given.", "The remaining notes are on the crystal's structure and ground state.", "The gap in r²SCAN is typically 20 to 30% too narrow, by our tests."], "structure": {"cell": {"a": 3.528, "c": 12.543}, "sites": [["Sc", "4f", "1/3", "2/3", 0.1065], ["O", "4f", "1/3", "2/3", 0.5652], ["S", "2b", 0, 0, 0.25]], "relaxed_in": "r²SCAN", "starting_structure": "a measured one from the Crystallography Open Database"}, "values": {"host_band_gap_eV": 3.8, "stable_charges": [0], "transition_levels": []}, "ground_state": {"method": "r²SCAN", "program": "our DFT code", "energy_above_hull_meV_per_atom": 0, "magnetic_order": "none"}, "notes_on_the_results": {"notes": ["VASP then ran DD-RSH-CAM on one of the defect's structures and on the perfect cell, with the atoms held. Those are the states that were stable in r²SCAN or might become so, and the hybrid hasn't tested any other charge. The valence-band top is the perfect cell's highest level, moved by r²SCAN's step from its k-point to the true top, and the gap of 3.8 eV is DD-RSH-CAM's by our DFT code. DD-RSH-CAM's share of exact exchange falls from 100% at short range to 17% at long range, which is the inverse of the crystal's electronic permittivity, and is half way between at 0.3 Å.", "The defect is neutral at every Fermi level, with no level found in the gap. No positive state was found to be stable in the gap. No negative state was found to be stable in the gap.", "Counting from the valence-band top, the study from r²SCAN's energies, in HSE06's gap of 3.2 eV, has no level in the gap.", "At a charge of 0, it has 3 Sc at 2.12 Å and 3 O at 2.65 Å, where S had 6 Sc at 2.72 Å and 6 O at 3.09 Å (of which 3 Sc are now 3.35 Å away and 3 O are now 3.59 Å away), and lies 0.8 Å off the site."]}, "run_times": {"this_property": ["Our DFT code, r²SCAN DFPT permittivity and Born charges with their ground state (10 atoms, 98 k-points, further k-points of its own for the field's response): 33 s on 4 vCPUs (AMD EPYC).", "Our DFT code, RPA@r²SCAN dielectric matrix at one q-point with its ground state (10 atoms, 9 k-points, 1,214 empty bands, 150 eV screening cutoff): 13 s on 16 vCPUs (AMD EPYC).", "Our DFT code, DD-RSH-CAM single point (10 atoms, 98 k-points): 21 s on 16 vCPUs (AMD EPYC).", "Our DFT code, DD-RSH-CAM's screened stand-in single point with band energies (10 atoms, 98 k-points, bands at 1 k-point): 34 s on 16 vCPUs (AMD EPYC).", "Our DFT code, r²SCAN single point (10 atoms, 98 k-points): 7 s on 4 vCPUs (AMD EPYC).", "Our DFT code, HSE06 single point with band energies (10 atoms, 98 k-points, bands at 1 k-point): 37 s on 16 vCPUs (AMD EPYC).", "Our DFT code, r²SCAN single point with band energies (10 atoms, 192 k-points, bands at 4 k-points): 7 s on 4 vCPUs (AMD EPYC).", "Our DFT code, r²SCAN DFPT Γ-point phonons, permittivity and Born charges with their ground state (10 atoms, 98 k-points, further k-points of its own for the field's response): 21 s on 16 vCPUs (AMD EPYC).", "pydefect, finite-size charge corrections, 20 runs: 2 to 4 s each on 4 vCPUs (AMD EPYC), summing to 48 s.", "Its runs, timed or not, include those on the perfect crystal, and the semilocal search for the defect's structures."]}}